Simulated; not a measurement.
{"property": "capture of carriers at a defect's level", "host": "quartz-type GeO₂", "formula": "GeO2", "space_group": "P3_121", "defect": "Al on a site of Ge", "symbol": "Al_Ge", "level": "(0/-1)", "series": ["Capture at the levels of Al_Ge in quartz-type GeO₂", "Capture at the (0/-1) level of Al_Ge in quartz-type GeO₂, alone and with a neighbouring defect", "Capture at the (0/-1) level of defects on a site of Ge in quartz-type GeO₂", "Capture at the (0/-1) level of Al on a cation's site, in several hosts"], "method": "Every value is calculated by DFT, and not measured, in our plane-wave PAW DFT code. Each is under its method's name: the screened hybrid HSE06; DD-r²SCAN, which is r²SCAN with a share of 1/ε∞ = 0.339 of unscreened exact exchange; the middle-range hybrid HISS; or plain r²SCAN, whose gap is too narrow. The cell has 126 sites, on r²SCAN's lattice, with one mean-value k-point and smooth cutoffs centred on 510 eV (HSE06 and HISS) and 540 eV (DD-r²SCAN and r²SCAN). Each charge's start came from a search of many sites, shapes and spins in r²SCAN and HSE06, on an earlier build. HSE06 relaxed those starts. To find two states that a downhill path joins, one charge's structure is then given the other charge and relaxed. Each method relaxed both states at those spins, and followed each along the line through the minima, with closed shells kept unpolarised. Lower electronic states were searched for at both minima's structures, and not at the other points. The points take a looser SCF tolerance than the default, which moved a test's energy by under 0.2 meV. Where the carrier leaves its orbital on the defect, the difference of the two curves is extended as a straight line. Levels have Kumagai and Oba's correction (Phys. Rev. B 89, 195205), and count from that method's own band edges. The ions beyond the cell are added, as a second vibration that a point charge displaces, to the relaxation energies, Huang–Rhys factors, light, barriers and cross-sections. Cross-sections follow Alkauskas, Yan and Van de Walle (Phys. Rev. B 90, 075202), on each method's anharmonic curves. All take HSE06's electron–phonon coupling with the bands within 26 meV of the edge, uncorrected for the cell's charge, and a point charge's Sommerfeld factor at HSE06's harmonic mean mass. That analysis is by our own code. There is no spin–orbit coupling, dispersion term, vibrational entropy or narrowing of the gap by vibrations.", "lab_check": {"result": "This kind missed most of the marks that were set before it was compared with measurements. Only its levels passed. The figures are HSE06's, mostly for Si, Ge and GaN, and no gate oxide or silicon nitride was checked.", "levels": "Passed in HSE06 and DD-r²SCAN, and missed in the other two. 55 of 57 were found, and missed by 0.13 eV on average (10% of the gap), and by up to 0.67. DD-r²SCAN's missed by 0.13, HISS's by 0.18 and r²SCAN's by 0.28. Differences within a host missed by 0.14 eV, which is 90% of their mean size, though those over 0.2 eV had the right sign in 93% of pairs. The only three in oxides (Ga₂O₃ and ZnO) were all about 0.4 eV too shallow (34 to 71% of their depth). HSE06's gaps of GaN and AlN are 8% too narrow, and the other hybrids' 5 to 16% too wide. Oxides' gaps may be further off.", "relaxation_energies": "Missed. 20 were too large by 0.17 eV on average (53% of the measured mean), as an offset and not a factor, and the other hybrids' were larger still. In GaN about 0.07 eV of that comes from how the measured ones are defined. Changes within a host were good to 28%, and those over 0.1 eV had the right sign in 96% of pairs. Ten phonon energies were 37% too low, largely as they leave out the ions beyond the cell.", "light": "Missed. All 16 energies were too low, by 0.45 eV on average (17%; DD-r²SCAN's missed by 12% and HISS's by 11%) and by up to 1.3 in ZnO, though changes over 0.2 eV within a host all had the right sign. Ten widths in GaN were within 11% on average, but their order was unreliable.", "cross_sections": "Missed badly. 30 of 44 got a value. The 16 that release under three times their relaxation energy were off by a median factor of 10, and by up to 10⁵. The other 14 were off by a median factor of about 6,000, and by up to 10¹⁰ or more, nearly all too low, as were all 7 at attractive centres.", "barriers": "Missed. The cross-sections' own had a value for only 11, which missed by 0.02 eV on average, or as much as their size. Of the 16 classical barriers on the curves, 8 were under 0.1 eV, and the rest were 0.12 to 2.3 eV. So a high barrier or a small cross-section here doesn't show that the real capture is slow."}, "known_error": "A random sample, of 69 levels of 25 defects, was repeated in HSE06 in a cell about twice as large, at one k-point. In gaps over 2 eV the levels moved by 0.3% of the gap on average, the relaxation energies by 1.5% of their mean and the barriers by 5% of theirs. In narrower gaps those were 1.3%, 7% and 27%, the last mostly in a few cases. Cross-sections typically moved under twofold, but at worst by over 10⁵ (in Ge). By the later, fuller set of those repeats, about one in nine distances between the minima, and one in seven Huang–Rhys factors, moved by 10% or more. Searching 26 crossings in all coordinates changed their barriers by about 20% of their mean, and lowered 5 by over 0.1 eV. In a small cell, VASP's HSE06 repeated 172 sums of the two relaxation energies to 0.3% of their mean in the wider gaps, and to 0.5% in the narrower. In one more it ended in another electronic state, and was 55% higher. A barrier that rests on an extended curve is rough. Searching 61 defects again, with three times the random moves, found a lower state at 7 of their 183 stable charges (4%).", "definitions": "Q is the mass-weighted distance along the straight line from the higher charge's minimum (x = 0) to the lower's (x = 1). A charge's relaxation energy is its energy at the other's structure above its own minimum. Its phonon energy is from the cell's curvature along Q about that minimum, and its Huang–Rhys factor counts the phonons in its relaxation. A barrier on the curves is the least classical energy at which the two states meet, with the carrier at its band's edge. Tunnelling or a crossing off the line can make a real activation energy far lower, and a repulsive centre's field adds to it. Marcus's is (released − λ)²/4λ, for the mean relaxation energy λ, where the two are within twofold. A capture is inverted if it releases more than the final charge's relaxation energy. Light's energies are vertical ones, between the level and that band's edge. They're given where they lie in the gap and both charges keep the carrier on the defect, and don't show that it glows. A width is at half height, for a Gaussian. It takes one vibration along the line for all those in the cell, and so is narrower than they would give wherever soft and stiff ones both take part. A cross-section is for direct capture by many phonons alone, into one final structure, and is the coefficient over √(3kT/m), with the density-of-states mass. It leaves out capture through excited or hydrogen-like states, other vibrations, Auger capture and light, so a real one can be far larger. The carrier is taken to be in its band, though many oxides trap holes by themselves. A host's atom between the sites, with an empty site beside it, has sometimes just swung aside by about 1 Å, with its bonds whole. A small v is a vacancy.", "notes_with_values_in_HSE06_unless_they_name_another_method": ["Some of these results are doubtful; see the notes after them."], "band_gap_eV": {"HSE06": 5.58, "DD-r²SCAN": 7.82, "HISS": 6.91, "r²SCAN": 4.22}, "level_above_valence_band_eV": {"HSE06": 1.47, "DD-r²SCAN": 2.76, "HISS": 2.12, "r²SCAN": 0.84}, "distance_between_the_minima_u½Å": {"HSE06": 2.56, "DD-r²SCAN": 2.76, "HISS": 2.77, "r²SCAN": 1.82}, "longest_move_of_an_atom_Å": {"HSE06": 0.17, "DD-r²SCAN": 0.19, "HISS": 0.2, "r²SCAN": 0.09}, "part_of_each_relaxation_energy_from_ions_beyond_the_cell_eV": 0.29, "states": [{"charge": 0, "net_spin_μB": 1, "structure_in_HSE06": "One Al lies on a 4-fold site of Ge, with 4 O at 1.70 to 1.87 Å.", "relaxation_is_a_rough_one_from_an_extended_curve_in": "r²SCAN", "relaxation_energy_eV": {"HSE06": 0.81, "DD-r²SCAN": 1.29, "HISS": 1.26, "r²SCAN": 0.54}, "phonon_energy_meV": {"HSE06": 29, "DD-r²SCAN": 33, "HISS": 33, "r²SCAN": 25}, "Huang_Rhys_factor": {"HSE06": 21.0, "DD-r²SCAN": 33.0, "HISS": 33.0, "r²SCAN": 13.0}}, {"charge": -1, "net_spin_μB": 0, "structure_in_HSE06": "One Al lies on a 4-fold site of Ge, with 4 O at 1.74 to 1.75 Å.", "relaxation_energy_eV": {"HSE06": 1.31, "DD-r²SCAN": 1.63, "HISS": 1.64, "r²SCAN": 0.68}, "phonon_energy_meV": {"HSE06": 38, "DD-r²SCAN": 42, "HISS": 42, "r²SCAN": 32}, "Huang_Rhys_factor": {"HSE06": 30.0, "DD-r²SCAN": 35.0, "HISS": 35.0, "r²SCAN": 16.0}}], "electron_capture": {"reaction": "Al_Ge(0) + e⁻ → Al_Ge(-1)", "centre": "neutral", "energy_released_eV": {"HSE06": 4.11, "DD-r²SCAN": 5.07, "HISS": 4.79, "r²SCAN": 3.38}, "Marcus's_barrier_eV": {"HSE06": 2.19, "DD-r²SCAN": 2.23, "HISS": 1.92, "r²SCAN": "over 2.5"}, "emitted_light_eV": {"HSE06": 2.8, "DD-r²SCAN": 3.44, "HISS": 3.15, "r²SCAN": 2.7}, "its_width_at_0_K_eV": {"HSE06": 0.6, "DD-r²SCAN": 0.65, "HISS": 0.65, "r²SCAN": 0.47}, "absorbed_light_that_frees_the_carrier_eV": {"HSE06": 4.92, "DD-r²SCAN": 6.35, "HISS": 6.05}, "doubts_on_the_cross_section": "In HSE06 the capture releases over three times its relaxation energy, where one vibration gives far too little, and other routes usually take over. The coupling along the line is very weak, as it is where symmetry forbids it, so other vibrations, or a band just past the edge, may carry the capture.", "direct_multiphonon_cross_section_at_300_K_cm²": {"HSE06": "under 1e-24", "DD-r²SCAN": "under 1e-24", "HISS": "under 1e-24", "r²SCAN": "under 1e-24"}, "in_HSE06": {"coupling_eV_per_u½Å": 0.001, "coupling_taken_at": "Al_Ge(-1)", "Sommerfeld_factor_at_300_K": 1.0}}, "hole_capture": {"reaction": "Al_Ge(-1) + h⁺ → Al_Ge(0)", "centre": "attractive", "energy_released_eV": {"HSE06": 1.47, "DD-r²SCAN": 2.76, "HISS": 2.12, "r²SCAN": 0.84}, "barrier_rests_on_an_extended_curve_in": "DD-r²SCAN, HISS and r²SCAN", "barrier_on_the_curves_eV": {"DD-r²SCAN": "0.4 to 1.0, by where the extension begins", "HISS": "0.1 to 0.4, by where the extension begins", "r²SCAN": 0.05}, "Marcus's_barrier_eV": {"HSE06": 0.04, "DD-r²SCAN": 0.29, "HISS": 0.08, "r²SCAN": 0.02}, "emitted_light_eV": {"HSE06": 0.66, "DD-r²SCAN": 1.47, "HISS": 0.86}, "its_width_at_0_K_eV": {"HSE06": 0.42}, "absorbed_light_that_frees_the_carrier_eV": {"HSE06": 2.79, "DD-r²SCAN": 4.39, "HISS": 3.76, "r²SCAN": 1.52}, "doubts_on_the_cross_section": "With the coupling at Al_Ge(-1) instead, HSE06 gives 1.6e-16 cm². A value over 4.2e-15 cm² passes what s-wave scattering allows at 300 K, so it only shows that the capture is very fast.", "direct_multiphonon_cross_section_at_300_K_cm²": {"HSE06": 1.2e-14, "r²SCAN": 3e-13}, "in_HSE06": {"coupling_eV_per_u½Å": 0.021, "coupling_taken_at": "Al_Ge(0)", "Sommerfeld_factor_at_300_K": 57.0, "coefficient_at_300_K_cm³_per_s": 4.6e-08, "cross_section_cm²": {"150 K": 1.9e-14, "450 K": 1.3e-14}, "its_activation_energy_near_300_K_eV": -0.01}}, "agreement_between_methods": {"the_level_lies": {"in the gap's lower half": "HSE06, DD-r²SCAN, HISS and r²SCAN"}, "the_lower_barrier_on_the_curves_is": {"the hole's": "HSE06 and r²SCAN"}, "the_electron's_capture_is": {"inverted": "HSE06, DD-r²SCAN, HISS and r²SCAN"}, "the_hole's_capture_is": {"inverted": "HSE06, DD-r²SCAN, HISS and r²SCAN"}, "range_of_λ_among_the_hybrids_as_percent_of_its_mean": 30}, "atoms_in_HSE06": {"orbital_that_takes_the_carrier": "By Löwdin's projections at x = 0.5 and one k-point, which can make like atoms differ, it has 59% on O4 (mostly p), 20% on O3 (mostly p) and 7% on O1 (mostly p), and 1% on the half of the atoms that is furthest from the defect.", "bonds_and_near_distances_that_change_most_Å_from_0_to_-1": ["Ge1–O4 1.823 → 1.692", "O4–Al1 1.872 → 1.748", "O1–Al1 1.703 → 1.742", "Ge1–O6 1.723 → 1.760", "O2–Al1 1.706 → 1.742", "Ge1–O5 1.723 → 1.755"], "columns": "atom | place at x = 0, in Å from the defect's middle | move to x = 1, in Å | moments at x = 0 and 1, in μB | Bader charges likewise", "nearest_atoms": ["Al1 | 0.00 0.00 0.00 | -0.09 -0.10 -0.11 | 0.01 0.00 | 2.58 2.58", "O1 | 1.53 0.16 -0.73 | 0.03 -0.06 0.12 | 0.03 0.00 | -1.45 -1.44", "O2 | -0.73 1.47 0.46 | 0.00 -0.04 -0.06 | 0.00 0.00 | -1.46 -1.44", "O3 | -0.27 -1.24 1.17 | 0.02 0.07 0.10 | 0.12 0.00 | -1.38 -1.44", "O4 | -1.00 -0.80 -1.37 | 0.06 0.02 -0.11 | 0.76 0.00 | -0.86 -1.44", "Ge1 | -2.69 -0.55 -2.00 | 0.15 -0.02 0.01 | 0.02 0.00 | 2.58 2.58", "O5 | -3.49 0.09 -0.61 | 0.02 0.01 -0.04 | 0.01 0.00 | -1.28 -1.30", "O6 | -2.68 0.49 -3.37 | -0.08 0.00 -0.01 | 0.02 0.00 | -1.29 -1.30"]}, "curves_in_HSE06": {"columns": "x | Q in u½Å | the cell's energy in eV above its own minimum, of Al_Ge(0) | of Al_Ge(-1). Brackets mark a point that the curve leaves out, as one charge's electrons are changing their state there or before it, and a dash one that wasn't obtained.", "points": ["-1.95 | -5.00 | 2.597 | 7.091", "-1.42 | -3.65 | 1.396 | 5.073", "-0.93 | -2.39 | 0.600 | 3.405", "-0.47 | -1.20 | 0.150 | 2.074", "0.00 | 0.00 | 0.000 | 1.020", "0.25 | 0.64 | 0.041 | 0.592", "0.50 | 1.28 | 0.155 | 0.271", "0.75 | 1.92 | 0.323 | 0.070", "1.00 | 2.56 | 0.514 | 0.000", "1.36 | 3.48 | 0.851 | 0.153", "1.70 | 4.36 | (1.384) | 0.614", "2.04 | 5.24 | – | 1.413", "2.40 | 6.15 | – | 2.612"]}, "host_crystal": {"primitive_cell_Å": ["4.9873 0.0000 0.0000", "-2.4936 4.3191 0.0000", "0.0000 0.0000 5.6746"], "supercell_matrix": [[0, 1, -2], [2, -1, 0], [-3, -2, 0]], "nearest_image_Å": 12.4, "means_over_directions_in_r²SCAN": {"optical_permittivity": 2.95, "static_permittivity": 5.92, "mean_longitudinal_optical_phonon_meV": 88}, "masses_of_one_band_and_valley_in_HSE06": {"electron": {"density_of_states": 0.41, "harmonic_mean": 0.41}, "hole": {"density_of_states": 10.0, "harmonic_mean": 4.3}}}, "notes_on_the_results": {"notes_with_values_in_HSE06_unless_they_name_another_method": ["In HSE06 the carrier moves to other atoms on the way to the valence band, and the curves follow it. Its first orbital might give a lower barrier.", "In DD-r²SCAN and HISS the range of the hole's barrier includes an extension from a point at which two orbitals seem to mix, which tends to be too high.", "In DD-r²SCAN and HISS the carrier changes its orbital on the defect between the minima. The curves keep to one orbital, so barriers beyond that change are less sure."]}, "run_times": ["HSE06 relaxation and search for lower electronic states in our DFT code, 3 runs (126 atoms): 18 to 26 s each on one H100.", "HSE06 in our DFT code: both charges' relaxations, the points of both curves, and the searches for lower electronic states (126 atoms): 147 s on one H100.", "HSE06 relaxation of the perfect supercell, and band edges in the primitive cell, in our DFT code (126 atoms): 12 s on one H100.", "HSE06 electron–phonon couplings with the band edges in our DFT code (126 atoms): 128 s on one H100.", "DD-r²SCAN in our DFT code: both charges' relaxations, the points of both curves, and the searches for lower electronic states (126 atoms): 246 s on one H100.", "DD-r²SCAN relaxation of the perfect supercell, and band edges in the primitive cell, in our DFT code (126 atoms): 15 s on one H100.", "HISS in our DFT code: both charges' relaxations, the points of both curves, and the searches for lower electronic states (126 atoms): 278 s on one H100.", "HISS relaxation of the perfect supercell, and band edges in the primitive cell, in our DFT code (126 atoms): 29 s on one H100.", "r²SCAN in our DFT code: both charges' relaxations, the points of both curves, and the searches for lower electronic states (126 atoms): 684 s on 32 vCPUs (AMD EPYC 9755).", "r²SCAN relaxation of the perfect supercell, and band edges in the primitive cell, in our DFT code (126 atoms): 13 s on 32 vCPUs (AMD EPYC)."]}